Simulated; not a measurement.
{"material": "amorphous Al₆₈Mg₂₃Si₉ oxide", "nominal_atomic_percent": {"Al": 27.98, "Mg": 9.47, "O": 58.85, "Si": 3.7}, "how_its_cells_were_made": "The learned potential PET-MAD-S 1.6 cooled 6 melts of about 100 atoms (starting temperature 3100 to 3400 K) at 68 to 76 K/ps, with its pressure corrected to DFT's, to 45% of their starting temperature, and then to 300 K in a few ps. VASP, in r²SCAN+rVV10 without spin, then relaxed each glass's atoms and volume at 0 K. Springs kept the hot anions from pairing. So fast a quench leaves more disorder than a real glass has, and the composition may really crystallise or unmix.", "cell": "Number 2 of 6. One cell's values scatter about the glass's.", "atoms_in_the_cell": {"Al": 28, "Mg": 10, "O": 58, "Si": 3}, "structure": {"method": "A learned potential's quench, last relaxed in r²SCAN+rVV10 by our DFT code.", "cubic_cell_side_angstrom": 10.349, "positions_angstrom": {"Al": [[5.96, 9.2, 5.27], [6.42, 2.04, 6.32], [2.12, 2.34, 10.26], [6.58, 5.81, 2.15], [8.73, 0.63, 1.35], [4.64, 7.89, 7.61], [8.83, 4.17, 6.21], [1.6, 6.77, 2.54], [1.48, 3.7, 1.89], [1.37, 1.76, 7.44], [5.55, 0.49, 1.39], [3.64, 10.12, 3.25], [3.77, 3.62, 7.71], [8.09, 4.74, 0.35], [4.5, 2.94, 2.21], [5.49, 5.54, 9.24], [3.17, 6.17, 5.55], [8.58, 1.76, 8.39], [9.77, 2.28, 3.79], [0.48, 7.36, 5.33], [6.66, 8.54, 2.59], [8.48, 9.52, 9.0], [4.08, 7.51, 2.59], [2.84, 7.03, 9.97], [1.39, 9.42, 0.91], [5.12, 3.81, 4.74], [0.07, 6.97, 9.86], [1.13, 5.73, 7.28]], "Mg": [[6.17, 2.75, 9.74], [0.77, 10.02, 3.75], [9.4, 8.09, 2.13], [3.02, 10.28, 9.11], [10.07, 3.93, 9.17], [0.34, 9.15, 7.46], [9.54, 5.32, 3.41], [2.78, 9.51, 5.94], [8.41, 10.26, 5.53], [7.19, 3.05, 2.81]], "O": [[9.37, 5.63, 10.04], [4.78, 3.97, 9.12], [8.83, 2.07, 2.33], [4.35, 9.33, 4.67], [2.96, 6.86, 3.81], [8.0, 2.73, 6.89], [0.94, 5.17, 2.5], [2.51, 0.69, 4.38], [1.86, 0.08, 7.49], [6.39, 5.7, 7.79], [0.73, 3.3, 0.37], [4.86, 2.96, 6.47], [3.28, 7.63, 6.59], [1.93, 0.68, 0.27], [6.01, 2.32, 1.27], [0.08, 7.24, 7.05], [8.56, 0.68, 9.94], [8.94, 10.28, 7.46], [2.26, 9.18, 2.52], [10.11, 4.6, 7.33], [6.51, 2.73, 4.63], [6.52, 0.32, 5.99], [7.18, 10.14, 1.75], [5.49, 4.32, 2.89], [5.02, 5.5, 5.44], [6.47, 1.38, 8.3], [7.74, 5.54, 5.6], [4.42, 6.95, 9.11], [2.91, 5.02, 7.11], [3.55, 3.22, 4.01], [9.78, 0.8, 4.6], [1.51, 6.19, 9.11], [3.07, 3.23, 1.21], [4.35, 1.17, 2.53], [2.67, 2.44, 8.56], [4.9, 9.12, 2.11], [9.83, 8.53, 9.36], [6.0, 7.73, 6.38], [7.32, 8.95, 4.21], [10.11, 9.93, 1.82], [1.4, 5.87, 5.46], [10.27, 7.21, 3.64], [9.38, 3.77, 4.57], [1.16, 2.57, 3.28], [10.31, 2.13, 8.33], [6.42, 5.42, 0.36], [2.36, 8.68, 9.9], [3.15, 6.68, 1.32], [0.66, 7.55, 1.13], [4.92, 0.37, 10.07], [8.09, 3.32, 9.62], [7.71, 7.35, 1.82], [1.75, 2.6, 5.95], [0.96, 9.01, 5.38], [4.56, 9.66, 7.83], [5.66, 6.99, 3.06], [6.8, 9.08, 8.97], [8.07, 4.75, 2.16]], "Si": [[2.29, 2.29, 4.49], [6.38, 6.1, 6.25], [5.78, 10.3, 8.75]]}}, "density": {"method": "The volume that VASP's r²SCAN+rVV10 gave after the learned potential's quench.", "known_error": "It was 4% from the measured density (root mean square) in 45 oxide glasses and dense films.", "g_per_cm3": 3.01}, "thermal_conductivity": {"method": "Calculated by the harmonic theory of Allen and Feldman, in r²SCAN+rVV10 without spin, by our plane-wave PAW DFT code. That relaxed the cell's atoms again at its volume, to 0.003 eV/Å, and found its force constants by perturbation theory, at 500 eV and Γ. They were interpolated to 4×4×4 wavevectors, with the long-ranged forces of the Born charges. A mode's diffusivity sums its couplings to the others by the heat flux, and we gave that sum's delta function a Gaussian's standard deviation of 1.5 meV, which is four spacings of the lower half of the modes. The modes have Bose–Einstein statistics, and the structure is frozen at every temperature. Anharmonicity, the long free paths of sound waves, any electrons' heat and a film's interfaces are left out.", "known_error": "It usually reads low, and it failed its check on films. For about 55 bulk oxide glasses at room temperature, it gave a median 0.8 of the measured value, and 0.65 to 1.1 for eight in ten. About a quarter of those were measured as diffusivities, which we multiplied by our own heat capacities. For 19 oxide and nitride films the median was 0.8 too, but that range was 0.5 to 1.6, and it predicted the changes between one laboratory's films no better than assuming none. In–Zn and In–Ga–Zn oxides read 0.45 to 0.75, and no oxide of Hf or Zr could be checked. Other temperatures are nearly unchecked, and the cold values can be much lower still, as Si₃N₄'s was at 100 K.", "at_300_k_w_per_m_k": 1.44, "along_x_y_and_z_at_300_k_w_per_m_k": [1.43, 1.43, 1.46], "by_temperature_w_per_m_k": {"100 K": 0.568, "150 K": 0.895, "200 K": 1.14, "250 K": 1.31, "300 K": 1.44, "400 K": 1.6, "500 K": 1.69, "600 K": 1.75}}, "dielectric_response": {"method": "Perturbation theory in r²SCAN+rVV10 by our DFT code, on a shifted 2×2×2 mesh, with the ions' part from the harmonic modes at Γ. One soft mode can dominate that part in a cell.", "known_error": "These weren't themselves checked against measurements. In 356 oxide cells both constants were a median 2% above those of a method in VASP, whose static constant erred by about 25% against measured oxides. That one was 1.6 to 1.8 times too high for five of nine films with much La or Zr, and only 0.4 to 0.6 of the four highest measured constants, those of Nb₂O₅, SrTa₂O₆, LaLuO₃ and a bismuth borate.", "electronic_dielectric_constant": 2.73, "static_dielectric_constant": 7.47, "mean_born_charges_e": {"Al": 2.7, "Mg": 1.98, "O": -1.8, "Si": 3.11}}, "run_times": ["r²SCAN+rVV10 relaxation, perturbation theory with a field and Allen–Feldman sums in our DFT code (99 atoms): 338 s on 16 vCPUs (AMD EPYC)."]}